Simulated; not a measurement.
{"formula": "Sc2Se3", "space_group": "C2/m", "property": "self-trapping of a carrier as a small polaron", "of": {"carrier": "electron"}, "method": {"name": "r²SCAN supercell at one k-point, searched from several distortions in PBEsol, with the carrier's self-interaction avoided by taking its energy from an orbital of the distorted, neutral cell and its forces from a run with a twentieth of it", "program": "VASP 6.6.1, with our DFT code for the permittivities", "known_error": "In 34 cases in oxides and halides, of which only three were free holes, it agreed with measurement on whether a carrier traps itself."}, "notes": ["A starting distortion around a single atom was calculated for Sc, and for no other element.", "Only a few of the crystal's bonds and sites were distorted, so a trap elsewhere isn't ruled out."], "caution": "Some of these results are doubtful; see the notes after them.", "values": {"trapping_energy_eV": 0.0}, "structure": {"cell": {"a": 6.67, "b": 11.542, "c": 6.666, "beta": 109.55}, "sites": [["Sc", "2a", 0, 0, 0], ["Sc", "2d", 0, 0.5, 0.5], ["Sc", "4g", 0, 0.3339, 0], ["Se", "4i", 0.2565, 0, 0.7514], ["Se", "8j", 0.2487, 0.3362, 0.7553]], "relaxed_in": "r²SCAN", "starting_structure": "a calculated one from the Alexandria database"}, "ground_state": {"method": "r²SCAN", "program": "our DFT code", "energy_above_hull_meV_per_atom": 0, "magnetic_order": "none"}, "notes_on_the_results": {"notes": ["The supercell has 50 atoms, and its images lie 10.9 Å apart. In that cell, at one mean-value k-point, away from Γ, VASP relaxed four starting distortions with PBEsol, in which none bound the electron, and then the likeliest of them with r²SCAN. In r²SCAN, at that k-point, the undistorted cell's lowest empty orbital is 86% on Sc and 14% on Se, counting only what lies within spheres about the atoms, which would miss much of it if it is s-like.", "No self-trapped electron was found. From the likeliest starting structure it spread too far to count as localised in both functionals, even when the forces that it exerts on the atoms were artificially increased. So the trapping energy is given as 0. A large polaron, wider than the cell, isn't ruled out.", "Another form of this crystal is 2 meV per atom lower, so this one may be unstable to a distortion that this supercell can't hold.", "The remaining notes are on the crystal's structure and ground state.", "At its size, the gap in r²SCAN is typically 20 to 40% too narrow, by our tests, and can be under half the real one."]}, "run_times": {"this_property": ["Our DFT code, r²SCAN single point (10 atoms, 36 k-points): 6 s on 4 vCPUs (AMD EPYC).", "Our DFT code, r²SCAN DFPT Γ-point phonons, permittivity and Born charges with their ground state (10 atoms, 4×4×4 k-mesh, 6×6×6 k-mesh for the density and further k-points of its own for the field's response): 92 s on 16 vCPUs (AMD EPYC)."]}}